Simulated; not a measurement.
{"formula": "Sr2MnSn2O8", "space_group": "C2/m", "property": "band gap and magnetic moments under pressure", "method": {"name": "r²SCAN+U (U = 1.7 eV on Mn), from cells of slightly less and more volume with the shape and atoms relaxed, at 0 K", "program": "dft", "known_error": "In our tests of r²SCAN on nine mostly stiff crystals without moments, the gap's dE/d ln V was on average 1.0 eV from the measured one and its dE/dP 7 meV per GPa, though a soft crystal's error per GPa can be many times that, and those tests say nothing of a magnet's slopes."}, "notes": ["The slopes leave out spin–orbit coupling, which can change them.", "The remaining notes are on the crystal's structure and ground state.", "In our tests on oxides, the gap in r²SCAN with a U missed measured ones by 0.5 eV on average, and was about as often too wide as too narrow.", "r²SCAN+U can choose the wrong magnetic order, or give one to a crystal that really has none."], "values": {"gap_slope_with_pressure_meV_per_GPa": 41.2, "gap_slope_with_log_volume_eV": -4.7, "least_direct_gap_slope_with_log_volume_eV": -4.83, "log_moment_slope_with_log_volume": 0.45, "hydrostatic_bulk_modulus_GPa": 114}, "structure": {"cell": {"a": 11.774, "b": 6.432, "c": 5.103, "beta": 109.74}, "sites": [["Sr", "4i", 0.2796, 0, 0.8483], ["Mn", "2a", 0, 0, 0], ["Sn", "4h", 0, 0.2589, 0.5], ["O", "4i", 0.094, 0, 0.3918], ["O", "4i", 0.3873, 0, 0.5127], ["O", "8j", 0.0976, 0.2068, 0.9085]], "relaxed_in": "r²SCAN+U (U = 1.7 eV on Mn)", "starting_structure": "a calculated one from the Open Quantum Materials Database"}, "ground_state": {"method": "r²SCAN+U", "program": "dft", "energy_above_hull_meV_per_atom": 26, "band_gap_eV": 2.92, "band_gap_with_spin_orbit_eV": 2.91, "magnetic_order": "antiferromagnetic"}, "notes_on_the_results": {"notes": ["With 2% less and more volume (steps of 0.02 in ln V), and the shape and atoms relaxed, in the same magnetic order, the pressure changes by +2.38 and −2.18 GPa, which is a bulk modulus of 114 GPa. Each 1% of volume changes a by 0.43%, b by 0.22% and c by 0.32%, and the angles too.", "The r²SCAN+U gap changes by +95 meV when squeezed and by −93 meV when stretched, so dE/d ln V is −4.70 eV and dE/dP is 41.2 meV per GPa.", "The least direct gap changes by +98 meV when squeezed and by −96 meV when stretched, so its dE/d ln V is −4.83 eV and its dE/dP is 42.3 meV per GPa.", "The integral of the spin density's size, which is 0.27 μB per atom, changes by −0.88% when squeezed and by +0.93% when stretched, so d ln m/d ln V is 0.45."]}, "run_times": {"this_property": ["r²SCAN+U relaxation in a fixed cell, 9 runs (26 atoms, 120 k-points, spin-polarised): from 41 s (2 steps) to 1.8 min (5 steps) on 16 vCPUs (AMD EPYC), summing to 11 min.", "r²SCAN+U single point with band energies, 3 runs (26 atoms, 120 k-points, bands at 78 k-points, spin-polarised): 46 to 60 s each on 16 vCPUs (AMD EPYC), summing to 2.8 min.", "Together these used 3.6 vCPU-hours."]}}